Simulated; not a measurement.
{"formula": "Ba2ZnSi2O7", "space_group": "C2/c", "property": "relaxed structure and ground state", "method": {"name": "RPBE", "program": "dft", "in_general": "The crystal is relaxed with density functional theory in a plane-wave PAW code, using RPBE, a GGA functional, with spin. DFT starts from a learned potential's guess (PET-MAD or PET-OMat) where that lies near the starting structure, and from the starting structure too where the guess goes far. A few collinear magnetic orders are tried wherever a moment survives, and the relaxation keeps the starting symmetry unless such an order lowers it. All this is at 0 K, for perfectly ordered crystals, without zero-point energy, spin–orbit coupling, a Hubbard U or long-range dispersion forces."}, "structure": {"cell": {"a": 8.623, "b": 10.974, "c": 8.642, "beta": 110.73}, "sites": [["Ba", "8f", 0.2277, 0.0394, 0.4755], ["Zn", "4e", 0, 0.7424, 0.25], ["Si", "8f", 0.1124, 0.2801, 0.1368], ["O", "4e", 0, 0.333, 0.25], ["O", "8f", 0.0268, 0.3503, 0.9567], ["O", "8f", 0.1075, 0.1319, 0.1324], ["O", "8f", 0.2026, 0.158, 0.7689]], "relaxed_in": "RPBE", "starting_structure": "a measured one from the Crystallography Open Database", "before_relaxation": {"space_group": "C2/c", "cell": {"a": 8.434, "b": 10.722, "c": 8.436, "beta": 111.3}, "sites": [["Ba", "8f", 0.226, 0.0427, 0.4738], ["Zn", "4e", 0, 0.7414, 0.25], ["Si", "8f", 0.114, 0.2821, 0.137], ["O", "4e", 0, 0.3332, 0.25], ["O", "8f", 0.0284, 0.3528, 0.9561], ["O", "8f", 0.1099, 0.1327, 0.1321], ["O", "8f", 0.1998, 0.1569, 0.7656]]}}, "values": {"volume_Å3_per_atom": 15.93, "density_g_per_cm3": 4.41, "formation_energy_eV_per_atom": -2.595, "band_gap_eV": 4.06, "least_direct_gap_eV": 4.2, "magnetic_order": "none"}, "measured": ["Measured at an unlisted temperature: a = 8.434 Å, b = 10.722 Å, c = 8.436 Å and β = 111.30° (Kaiser and Jeitschko, Zeitschrift für Kristallographie - New Crystal Structures 217, 25, 2002; COD 8100589). The relaxed volume is 7.6% larger. In the measured cell, the relaxed fractional coordinates put every atom within 0.04 Å of its measured place."], "notes_on_the_results": {"notes": ["Relaxed Ba₂ZnSi₂O₇: space group C2/c, 24 atoms in the primitive cell, 15.93 Å³ per atom, 4.41 g/cm³", "Neighbours: Ba has 8 O at 2.73 to 3.03 Å. Zn has 4 O (2 at 2.00 and 2 at 2.02 Å) [ZnO₄ tetrahedron, angles 100 to 119°]. Si has 4 O (1 at 1.63, 2 at 1.66 and 1 at 1.70 Å) [SiO₄ tetrahedron, angles 103 to 116°]. O1 has 2 Si at 1.70 Å (140° apart) and 2 Ba at 3.03 Å. O2 and O4 have 1 Si at 1.66 Å, 1 Zn at 2.00 to 2.02 Å (Si–O–Zn 118°) and 2 Ba at 2.77 to 2.93 Å. O3 has 1 Si at 1.63 Å and 3 Ba (1 at 2.73, 1 at 2.89 and 1 at 2.95 Å). The shortest Zn–Si distance is 3.14 Å, Si–Si 3.20 Å, Ba–Si 3.45 Å and Ba–Zn 3.95 Å.", "Formation energy: −2.595 eV per atom, from bcc Ba (space group Im-3m), hcp Zn (space group P6_3/mmc), Si (space group Fd-3m) and O₂ molecules.", "Magnetism: no moments survive from a start with parallel spins.", "Band gap (RPBE): 4.06 eV, indirect, from the zone-boundary point k = (0, 1, 0) to Γ. The least direct gap is 4.20 eV, at Γ. Here k is in the reciprocal axes of the conventional cell."]}, "run_times": {"this_calculation": ["The learned potential PET-MAD, first guess at the structure, which DFT may not use (24 atoms): 10 s on 4 vCPUs (Intel Xeon).", "RPBE single point (24 atoms, 30 k-points, spin-polarised): 13 s on 4 vCPUs (AMD EPYC).", "RPBE single point (24 atoms, 120 k-points): 7 s on 16 vCPUs (AMD EPYC).", "RPBE relaxation (24 atoms, 30 k-points, 7 steps): 9 s on 16 vCPUs (Intel Xeon).", "RPBE single point with band energies (24 atoms, 30 k-points, bands at 72 k-points): 8 s on 16 vCPUs (AMD EPYC).", "RPBE single point with band energies (24 atoms, 30 k-points, bands at 10 k-points): 9 s on 4 vCPUs (AMD EPYC).", "Together these used 8.5 vCPU-minutes."]}}